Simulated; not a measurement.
{"formula": "Ta4MnGe", "space_group": "P4/mcc", "property": "Bader charges", "method": {"name": "r²SCAN, with Bader's analysis of the density", "program": "our DFT code", "known_error": "In our tests on over 100 crystals, our DFT code's and VASP's mean charges of an element differed by 0.01 e in the median, and by about 0.3 e at most, in perchlorates, where our DFT code's match a calculation with all the electrons."}, "notes": ["A Bader charge is not an oxidation state: in a salt it's usually smaller, and in an alloy it also counts how the atoms share the space.", "Our own script averages the atoms' charges, and gives any maximum of the density on a bond between two like atoms of a non-metal or metalloid to those atoms.", "Electrons between the atoms, as in an electride, count as an atom's unless the density has a maximum there.", "The values leave out spin–orbit coupling.", "The remaining notes are on the crystal's structure and ground state.", "r²SCAN can give a metal moments that are too large, or that the real one lacks, and can choose the wrong order."], "structure": {"cell": {"a": 6.248, "c": 5.104}, "sites": [["Ta", "8m", 0.1491, 0.3309, 0], ["Mn", "2a", 0, 0, 0.25], ["Ge", "2c", 0.5, 0.5, 0.25]], "relaxed_in": "r²SCAN", "starting_structure": "a calculated one from the Alexandria database"}, "values": {"mean_charges_e": {"Ta": 0.59, "Mn": -1.08, "Ge": -1.29}, "mean_basin_volumes_Å3": {"Ta": 16.8, "Mn": 14.4, "Ge": 18.0}}, "ground_state": {"method": "r²SCAN", "program": "our DFT code", "energy_above_hull_meV_per_atom": 83, "magnetic_order": "antiferromagnetic"}, "run_times": {"this_property": ["Our DFT code, r²SCAN single point with Bader charges (24 atoms, 216 k-points, spin-polarised): 94 s on 16 vCPUs (AMD EPYC)."]}}